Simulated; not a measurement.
{"property": "adsorption energy", "adsorbate": "H2S", "adsorbate_name": "hydrogen sulfide", "adsorbate_formula": "H2S", "surface": "TiN(111), with a full layer of F in the places of the next N", "series": ["Adsorption of the hydrides of Si, P, S and Cl on TiN(111), with a full layer of F in the places of the next N, changing the element", "Adsorption of H2S on TiN(111), changing how the surface is ended"], "definition": "The energy of the slab with one adsorbate, less those of the relaxed clean slab and the free adsorbate, so that a negative one means binding. It has no zero-point, thermal or spin–orbit term.", "method": "Plane-wave PAW DFT, with a dipole correction and Gaussian smearing of 0.2 eV, extrapolated to none. r²SCAN+rVV10 relaxed the slabs at a cutoff of 570 eV with a shifted 2×2 mesh, and their energies are single points with a shifted 3×3 mesh. rev-vdW-DF2 and vdW-DF2 each relaxed the lowest structure and its references again, with no search of its own (so a looser form may be lower in it) and with the slab scaled to its own lattice, at 510 eV (570 for vdW-DF2). The free adsorbate is in a box, at Γ with 0.01 eV of smearing. The DFT code's cutoffs are the middle of a smooth edge, and its single points have its search for lower electronic states. The slab's runs have no spin.", "slab": "The slab was cut from the bulk crystal, with 7 atomic layers, of which 4 are Ti. The lowest 3 are held at the bulk's places. A held layer of O covers its back. Its cell has 48 Ti, 36 N, 12 F and 12 O, and one adsorbate on one side, which is 1.08 per nm².", "search": "The learned potential PET-MAD with D3 and another learned potential proposed poses from 208 starts and 24 further moves. DFT took a few steps in 10 trials, and went on to relax 4. The search was for the whole molecule, and didn't look for its reactions, whose products may lie much lower. Starts were put in contact, so a barrier may lie between the gas and a structure here.", "known_errors": "This sort of face wasn't checked against measurements. On others r²SCAN+rVV10 mostly bound small adsorbates too strongly, with mean errors of 23% for atoms, radicals and CO on bare metals, 31% for other molecules there and 41% on bare conducting compounds. Against the RPA on its own structures, on Cu, Ru, Mo and TiN, r²SCAN+rVV10 bound molecules more strongly by 0.42 eV on average (44%, in 38 cases), and atoms and radicals by 0.45 eV (12%, in 17). rev-vdW-DF2 did so by 21% and 13%. In 70 random cases, two searches that were at least as thorough as this one differed by over 0.05 eV in five (by up to 1.2 eV, or about 50%), and in a sixth only one of them found a minimum with the molecule whole. So a lower structure is missed in a few per cent or more. In 25 cases, 1.3 to 2 times the area moved the energy by 0.02 eV on average (1%), and 0.19 at most. On ten metallic faces two more held layers moved CO's and O's energies by 0.06 eV on average (2%), and by 0.13 at most.", "notes": ["The full, ordered layer is an idealised ending."], "adsorption_energy_eV": {"r²SCAN+rVV10": -0.16, "rev-vdW-DF2": -0.13, "vdW-DF2": -0.16}, "agreement": "The 3 functionals agree on the sign. They span 0.03 eV, or 19% of r²SCAN+rVV10's value.", "in_r²SCAN+rVV10": {"geometry": {"about": "A bond here is a distance within 0.4 Å of the sum of two covalent radii, or 0.3 Å with H.", "binding": "No atom of it is within bonding distance of the surface, and it has no ordinary hydrogen bond.", "pair_that_comes_nearest_to_a_bond_ang": {"adsorbate S to surface F": 3.08}, "height_of_its_lowest_S_over_the_outermost_F_ang": 2.87, "its_most_changed_bonds_free_and_adsorbed_ang": {"S–H": [[1.341, 1.342], [1.341, 1.342]]}, "largest_move_in_the_slab_but_for_H_ang": {"F": 0.02}, "shortest_distance_to_its_periodic_images_ang": 9.22}, "parts_of_the_energy_eV": {"straining_the_slab": 0.0, "straining_the_adsorbate": 0.0, "joining_the_two_in_those_shapes": -0.16}, "rVV10's_term_within_the_whole_eV": -0.11, "bader_charges_e": {"net_on_the_adsorbate's_atoms": 0.01}, "dipole_of_the_free_adsorbate_debye": 1.01, "work_function_clean_and_covered_eV": [4.33, 4.26], "vibrations": {"about": "Harmonic and unscaled. The slab is fixed. Modes against the surface are rough, and those under 100 cm⁻¹ aren't listed.", "free_per_cm": [2717, 2702, 1202], "adsorbed_per_cm": [2709, 2694, 1203, 168, 132], "change_of_zero_point_energy_on_adsorption_eV": 0.03}, "structure": {"about": "In Å, from the slab's nearest atom, with z along the outward normal.", "cell_ang": [[10.347, 0.0, 0.0], [-5.174, 8.961, 0.0], [0.0, 0.0, 26.0]], "adsorbate": ["S 2.56 -0.38 2.85", "H 1.41 -0.13 2.21", "H 2.24 0.44 3.86"], "nearest_atoms_of_the_slab": ["F 0.00 0.00 0.00", "F 2.54 -1.48 -0.03", "F 2.56 1.51 -0.10", "Ti 0.82 -1.50 -1.28", "F -0.01 -2.95 0.03", "F 5.17 0.03 0.03", "Ti 0.77 1.53 -1.27", "Ti 3.48 -0.03 -1.26", "F -0.01 3.01 0.03", "N 1.71 0.02 -2.33"]}}, "as_the_other_functionals_relaxed_it": {"rev-vdW-DF2": {"lattice_longer_by_percent": 0.1, "distance_from_its_S_to_F_ang": 3.16}, "vdW-DF2": {"lattice_longer_by_percent": 2.5, "distance_from_its_S_to_F_ang": 3.14}}, "orbital_levels_from_the_vacuum_eV": {"about": "An empty level within 1.2 eV of the vacuum is left out.", "r²SCAN+rVV10": {"free_adsorbate": {"highest_filled": -6.54}}}, "runs_below": "They are those on the slab with its adsorbate, and any that ran out of memory. The references' had like inputs, and are left out with their warnings. The first steps were stopped after six on purpose, which the DFT code can call a failure.", "run_times": ["relaxations with a learned potential, and not DFT (111 atoms): 19 s on one shared H100.", "search for poses with the learned potential PET-MAD-S 1.6.0 and D3 (111 atoms): 686 s on 16 vCPUs (AMD EPYC).", "r²SCAN+rVV10 first steps from several poses in the DFT code, 3 runs (111 atoms): 614 to 1,029 s each on 8 vCPUs (AMD EPYC).", "r²SCAN+rVV10 relaxation, 4 runs (111 atoms): 106 to 280 s each on 8 vCPUs (AMD EPYC).", "r²SCAN+rVV10 forces at displaced structures, for vibrations, in the DFT code, 2 runs (111 atoms): 1,276 to 1,608 s each on 8 vCPUs (AMD EPYC).", "r²SCAN+rVV10 single point, 5 runs (111 atoms): 499 to 821 s each on 8 vCPUs (AMD EPYC).", "rev-vdW-DF2 relaxation (111 atoms): 192 s on 8 vCPUs (AMD EPYC).", "rev-vdW-DF2 single point (111 atoms): 163 s on 8 vCPUs (AMD EPYC).", "vdW-DF2 relaxation (111 atoms): 363 s on 8 vCPUs (AMD EPYC).", "vdW-DF2 single point (111 atoms): 202 s on 8 vCPUs (AMD EPYC)."]}